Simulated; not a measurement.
{"material": "amorphous Y₀.₈Al₀.₂O₁.₅ on 4H-SiC", "family": "amorphous insulators on GaN and silicon carbide", "design": {"channel": "4H-SiC", "host": "Y", "guest": "Al", "share": 0.2, "nitrogen": 0}, "what": "one periodic stack of amorphous Y₀.₈Al₀.₂O₁.₅ and 4H-SiC(0001), with two interfaces", "formula": "Al8Y32C120H24O72Si120", "method": "Quenched from the melt with the learned potential PET-MAD, and partly relaxed in r²SCAN with the channel's inner planes held. The barriers use this stack's line-up, HSE06 edges for the channel, and dielectric-dependent PBE0 edges for the vibrating glass. The channel is two mirrored halves, whose backs are capped with hydrogen and face each other across a gap.", "check_against_measurements": {"summary": "Barriers for holes were compared with 18 photoemission values from three groups, mostly of simple oxides on GaN. A change of insulator within one group's values was 0.63 eV off, against 1.03 eV for predicting no change, but among the metal oxides alone it was hardly better than predicting no change. Barriers for electrons failed the same check (1.6 eV off, no better than no change), and oxynitrides, the interface's own dipole and the other properties are unchecked.", "properties": {"barrier for holes": {"bar": "missed, with an error in a change of 0.63 eV, where 0.5 was allowed and predicting no change gives 1.03", "least_change_taken_as_resolved": "0.65 eV"}}, "failed": {"barrier for electrons": "an error in a change of 1.63 eV, against a bar of 0.50 and 1.60 for predicting no change"}}, "known_limit": "Against 12 measured cases on GaN and SiC, ten of this method's conduction edges were within about 0.8 eV, as often high as low. MgO's was about 3 eV too low, and that of an oxide of Al and Ti 1.5 eV too high. So a change in the barrier for electrons between insulators was no better than predicting none.", "caveats": ["By our own rule, a cell is partly crystallised if its cations' strongest Bragg peak is over half a perfect crystal's. Glassy ones have 0.15 to 0.4 of it, and some lie between.", "The hybrid's gaps of these glasses can miss those of real films by about 2 eV either way. Silica's is 9.9 eV against a measured 8.9 (Afanas'ev and Stesmans, 2000), and MgO's barriers on GaN are 2.3 eV for holes and 0.1 for electrons, against a measured 1.2 and 2.8 (Supardan and colleagues, 2019)."], "quench_ps": 13.8, "partly_crystallised": false, "strongest_bragg_peak_of_the_cations": 0.484, "barriers_ev": {"electrons": 0.685, "holes": 2.272}, "r2scan_gap_at_one_k_point_ev": 1.857, "largest_force_left_ev_angstrom": 0.117, "structure_from_learned_potential": {"lattice_angstrom": [[9.228, 5.328, 0.0], [-9.228, 5.328, 0.0], [0.0, 0.0, 47.178]], "sites_fractional": [["Si", 0.9983, 0.5048, 0.5814], ["Si", 0.1689, 0.8394, 0.5807], ["Si", 0.9988, 0.9998, 0.5781], ["Si", 0.1641, 0.3333, 0.581], ["Si", 0.3284, 0.6639, 0.5815], ["Si", 0.3323, 0.1652, 0.5811], ["Si", 0.4975, 0.5007, 0.5825], ["Si", 0.6637, 0.8325, 0.5808], ["Si", 0.4971, 0.9972, 0.5821], ["Si", 0.6661, 0.3325, 0.5823], ["Si", 0.8315, 0.6688, 0.5821], ["Si", 0.8349, 0.1676, 0.5822], ["C", 0.1655, 0.6688, 0.5675], ["C", 0.3353, 0.002, 0.5669], ["C", 0.1652, 0.1673, 0.5671], ["C", 0.3317, 0.4987, 0.5677], ["C", 0.4968, 0.831, 0.5678], ["C", 0.5002, 0.3351, 0.5685], ["C", 0.6645, 0.6661, 0.568], ["C", 0.831, 0.0003, 0.5675], ["C", 0.6666, 0.166, 0.5685], ["C", 0.8306, 0.5013, 0.5681], ["C", 0.9976, 0.8325, 0.5671], ["C", 0.9986, 0.3358, 0.5681], ["Si", 0.1666, 0.667, 0.5278], ["Si", 0.3342, 0.0004, 0.5276], ["Si", 0.1665, 0.1667, 0.5273], ["Si", 0.3333, 0.4998, 0.5279], ["Si", 0.499, 0.8328, 0.5279], ["Si", 0.5004, 0.334, 0.5282], ["Si", 0.666, 0.666, 0.528], ["Si", 0.8329, 0.0001, 0.5274], ["Si", 0.6666, 0.1667, 0.5283], ["Si", 0.8326, 0.5001, 0.5281], ["Si", 0.9994, 0.833, 0.5273], ["Si", 0.9995, 0.334, 0.528], ["C", 0.1667, 0.5, 0.5143], ["C", 0.3333, 0.8333, 0.5143], ["C", 0.1667, 1.0, 0.5143], ["C", 0.3333, 0.3333, 0.5143], ["C", 0.5, 0.6667, 0.5143], ["C", 0.5, 0.1667, 0.5143], ["C", 0.6667, 0.5, 0.5143], ["C", 0.8333, 0.8333, 0.5143], ["C", 0.6667, 1.0, 0.5143], ["C", 0.8333, 0.3333, 0.5143], ["C", 0.0, 0.6667, 0.5143], ["C", 0.0, 0.1667, 0.5143], ["Si", 0.1667, 0.5, 0.4741], ["Si", 0.3333, 0.8333, 0.4741], ["Si", 0.1667, 1.0, 0.4741], ["Si", 0.3333, 0.3333, 0.4741], ["Si", 0.5, 0.6667, 0.4741], ["Si", 0.5, 0.1667, 0.4741], ["Si", 0.6667, 0.5, 0.4741], ["Si", 0.8333, 0.8333, 0.4741], ["Si", 0.6667, 1.0, 0.4741], ["Si", 0.8333, 0.3333, 0.4741], ["Si", 0.0, 0.6667, 0.4741], ["Si", 0.0, 0.1667, 0.4741], ["C", 0.1667, 0.6667, 0.4608], ["C", 0.3333, 0.0, 0.4608], ["C", 0.1667, 0.1667, 0.4608], ["C", 0.3333, 0.5, 0.4608], ["C", 0.5, 0.8333, 0.4608], ["C", 0.5, 0.3333, 0.4608], ["C", 0.6667, 0.6667, 0.4608], ["C", 0.8333, 0.0, 0.4608], ["C", 0.6667, 0.1667, 0.4608], ["C", 0.8333, 0.5, 0.4608], ["C", 0.0, 0.8333, 0.4608], ["C", 0.0, 0.3333, 0.4608], ["Si", 0.1667, 0.6667, 0.4208], ["Si", 0.3333, 0.0, 0.4208], ["Si", 0.1667, 0.1667, 0.4208], ["Si", 0.3333, 0.5, 0.4208], ["Si", 0.5, 0.8333, 0.4208], ["Si", 0.5, 0.3333, 0.4208], ["Si", 0.6667, 0.6667, 0.4208], ["Si", 0.8333, 0.0, 0.4208], ["Si", 0.6667, 0.1667, 0.4208], ["Si", 0.8333, 0.5, 0.4208], ["Si", 0.0, 0.8333, 0.4208], ["Si", 0.0, 0.3333, 0.4208], ["C", 1.0, 0.5, 0.4075], ["C", 0.1667, 0.8333, 0.4075], ["C", 0.0, 0.0, 0.4075], ["C", 0.1667, 0.3333, 0.4075], ["C", 0.3333, 0.6667, 0.4075], ["C", 0.3333, 0.1667, 0.4075], ["C", 0.5, 0.5, 0.4075], ["C", 0.6667, 0.8333, 0.4075], ["C", 0.5, 1.0, 0.4075], ["C", 0.6667, 0.3333, 0.4075], ["C", 0.8333, 0.6667, 0.4075], ["C", 0.8333, 0.1667, 0.4075], ["Si", 1.0, 0.5, 0.3674], ["Si", 0.1667, 0.8333, 0.3674], ["Si", 0.0, 0.0, 0.3674], ["Si", 0.1667, 0.3333, 0.3674], ["Si", 0.3333, 0.6667, 0.3674], ["Si", 0.3333, 0.1667, 0.3674], ["Si", 0.5, 0.5, 0.3674], ["Si", 0.6667, 0.8333, 0.3674], ["Si", 0.5, 1.0, 0.3674], ["Si", 0.6667, 0.3333, 0.3674], ["Si", 0.8333, 0.6667, 0.3674], ["Si", 0.8333, 0.1667, 0.3674], ["C", 0.1667, 0.6667, 0.354], ["C", 0.3333, 0.0, 0.354], ["C", 0.1667, 0.1667, 0.354], ["C", 0.3333, 0.5, 0.354], ["C", 0.5, 0.8333, 0.354], ["C", 0.5, 0.3333, 0.354], ["C", 0.6667, 0.6667, 0.354], ["C", 0.8333, 0.0, 0.354], ["C", 0.6667, 0.1667, 0.354], ["C", 0.8333, 0.5, 0.354], ["C", 0.0, 0.8333, 0.354], ["C", 0.0, 0.3333, 0.354], ["H", 0.1667, 0.6667, 0.3313], ["H", 0.3333, 0.0, 0.3313], ["H", 0.1667, 0.1667, 0.3313], ["H", 0.3333, 0.5, 0.3313], ["H", 0.5, 0.8333, 0.3313], ["H", 0.5, 0.3333, 0.3313], ["H", 0.6667, 0.6667, 0.3313], ["H", 0.8333, 0.0, 0.3313], ["H", 0.6667, 0.1667, 0.3313], ["H", 0.8333, 0.5, 0.3313], ["H", 0.0, 0.8333, 0.3313], ["H", 0.0, 0.3333, 0.3313], ["Si", 0.0016, 0.5017, 0.0002], ["Si", 0.1685, 0.8453, 0.9997], ["Si", 0.9981, 0.0026, 0.0015], ["Si", 0.1719, 0.3374, 0.0009], ["Si", 0.3318, 0.6719, 0.9995], ["Si", 0.3387, 0.174, 0.9984], ["Si", 0.5031, 0.5055, 0.0004], ["Si", 0.6671, 0.831, 0.0008], ["Si", 0.5061, 0.002, 0.9979], ["Si", 0.6688, 0.3357, 0.9994], ["Si", 0.8398, 0.6698, 0.9985], ["Si", 0.8362, 0.1701, 0.0009], ["C", 0.1656, 0.6728, 0.0126], ["C", 0.3398, 0.0074, 0.0118], ["C", 0.171, 0.1698, 0.013], ["C", 0.3363, 0.5056, 0.0131], ["C", 0.5006, 0.8343, 0.0131], ["C", 0.502, 0.3374, 0.013], ["C", 0.6713, 0.6671, 0.0133], ["C", 0.831, 0.0018, 0.014], ["C", 0.6695, 0.1698, 0.0129], ["C", 0.8357, 0.5018, 0.0127], ["C", 0.0003, 0.8365, 0.0138], ["C", 0.0037, 0.3361, 0.0137], ["Si", 0.1663, 0.668, 0.053], ["Si", 0.3348, 0.0017, 0.0527], ["Si", 0.1681, 0.1672, 0.0533], ["Si", 0.3341, 0.5013, 0.0534], ["Si", 0.4999, 0.8336, 0.0531], ["Si", 0.5, 0.3336, 0.0532], ["Si", 0.6677, 0.6665, 0.0533], ["Si", 0.8324, 0.0002, 0.0537], ["Si", 0.6669, 0.167, 0.0531], ["Si", 0.8337, 0.5004, 0.053], ["Si", 0.9997, 0.8333, 0.0535], ["Si", 0.0004, 0.3338, 0.0537], ["C", 0.1667, 0.5, 0.0666], ["C", 0.3333, 0.8333, 0.0666], ["C", 0.1667, 1.0, 0.0666], ["C", 0.3333, 0.3333, 0.0666], ["C", 0.5, 0.6667, 0.0666], ["C", 0.5, 0.1667, 0.0666], ["C", 0.6667, 0.5, 0.0666], ["C", 0.8333, 0.8333, 0.0666], ["C", 0.6667, 1.0, 0.0666], ["C", 0.8333, 0.3333, 0.0666], ["C", 0.0, 0.6667, 0.0666], ["C", 0.0, 0.1667, 0.0666], ["Si", 0.1667, 0.5, 0.1067], ["Si", 0.3333, 0.8333, 0.1067], ["Si", 0.1667, 1.0, 0.1067], ["Si", 0.3333, 0.3333, 0.1067], ["Si", 0.5, 0.6667, 0.1067], ["Si", 0.5, 0.1667, 0.1067], ["Si", 0.6667, 0.5, 0.1067], ["Si", 0.8333, 0.8333, 0.1067], ["Si", 0.6667, 1.0, 0.1067], ["Si", 0.8333, 0.3333, 0.1067], ["Si", 0.0, 0.6667, 0.1067], ["Si", 0.0, 0.1667, 0.1067], ["C", 0.1667, 0.6667, 0.1201], ["C", 0.3333, 0.0, 0.1201], ["C", 0.1667, 0.1667, 0.1201], ["C", 0.3333, 0.5, 0.1201], ["C", 0.5, 0.8333, 0.1201], ["C", 0.5, 0.3333, 0.1201], ["C", 0.6667, 0.6667, 0.1201], ["C", 0.8333, 0.0, 0.1201], ["C", 0.6667, 0.1667, 0.1201], ["C", 0.8333, 0.5, 0.1201], ["C", 0.0, 0.8333, 0.1201], ["C", 0.0, 0.3333, 0.1201], ["Si", 0.1667, 0.6667, 0.1601], ["Si", 0.3333, 0.0, 0.1601], ["Si", 0.1667, 0.1667, 0.1601], ["Si", 0.3333, 0.5, 0.1601], ["Si", 0.5, 0.8333, 0.1601], ["Si", 0.5, 0.3333, 0.1601], ["Si", 0.6667, 0.6667, 0.1601], ["Si", 0.8333, 0.0, 0.1601], ["Si", 0.6667, 0.1667, 0.1601], ["Si", 0.8333, 0.5, 0.1601], ["Si", 0.0, 0.8333, 0.1601], ["Si", 0.0, 0.3333, 0.1601], ["C", 1.0, 0.5, 0.1733], ["C", 0.1667, 0.8333, 0.1733], ["C", 0.0, 0.0, 0.1733], ["C", 0.1667, 0.3333, 0.1733], ["C", 0.3333, 0.6667, 0.1733], ["C", 0.3333, 0.1667, 0.1733], ["C", 0.5, 0.5, 0.1733], ["C", 0.6667, 0.8333, 0.1733], ["C", 0.5, 1.0, 0.1733], ["C", 0.6667, 0.3333, 0.1733], ["C", 0.8333, 0.6667, 0.1733], ["C", 0.8333, 0.1667, 0.1733], ["Si", 1.0, 0.5, 0.2135], ["Si", 0.1667, 0.8333, 0.2135], ["Si", 0.0, 0.0, 0.2135], ["Si", 0.1667, 0.3333, 0.2135], ["Si", 0.3333, 0.6667, 0.2135], ["Si", 0.3333, 0.1667, 0.2135], ["Si", 0.5, 0.5, 0.2135], ["Si", 0.6667, 0.8333, 0.2135], ["Si", 0.5, 1.0, 0.2135], ["Si", 0.6667, 0.3333, 0.2135], ["Si", 0.8333, 0.6667, 0.2135], ["Si", 0.8333, 0.1667, 0.2135], ["C", 0.1667, 0.6667, 0.2268], ["C", 0.3333, 0.0, 0.2268], ["C", 0.1667, 0.1667, 0.2268], ["C", 0.3333, 0.5, 0.2268], ["C", 0.5, 0.8333, 0.2268], ["C", 0.5, 0.3333, 0.2268], ["C", 0.6667, 0.6667, 0.2268], ["C", 0.8333, 0.0, 0.2268], ["C", 0.6667, 0.1667, 0.2268], ["C", 0.8333, 0.5, 0.2268], ["C", 0.0, 0.8333, 0.2268], ["C", 0.0, 0.3333, 0.2268], ["H", 0.1667, 0.6667, 0.2495], ["H", 0.3333, 0.0, 0.2495], ["H", 0.1667, 0.1667, 0.2495], ["H", 0.3333, 0.5, 0.2495], ["H", 0.5, 0.8333, 0.2495], ["H", 0.5, 0.3333, 0.2495], ["H", 0.6667, 0.6667, 0.2495], ["H", 0.8333, 0.0, 0.2495], ["H", 0.6667, 0.1667, 0.2495], ["H", 0.8333, 0.5, 0.2495], ["H", 0.0, 0.8333, 0.2495], ["H", 0.0, 0.3333, 0.2495], ["O", 0.061, 0.4004, 0.8393], ["Y", 0.0351, 0.469, 0.8809], ["Y", 0.7135, 0.6973, 0.9322], ["O", 0.3162, 0.4818, 0.6678], ["Y", 0.3345, 0.5463, 0.9328], ["O", 0.8514, 0.6707, 0.9638], ["O", 0.5026, 0.5018, 0.9645], ["Y", 0.6728, 0.686, 0.8201], ["O", 0.6657, 0.8327, 0.6153], ["O", 0.641, 0.845, 0.785], ["O", 0.0032, 0.1522, 0.8011], ["O", 0.6581, 0.4607, 0.7144], ["Al", 0.0526, 0.0306, 0.8193], ["Y", 0.1174, 0.4663, 0.6468], ["Y", 0.8501, 0.4222, 0.7107], ["O", 0.1237, 0.2322, 0.7335], ["O", 0.902, 0.8618, 0.8082], ["Y", 0.5525, 0.949, 0.8135], ["O", 0.3393, 0.8103, 0.7935], ["O", 0.1609, 0.3314, 0.6154], ["O", 0.6895, 0.7031, 0.6662], ["O", 0.8525, 0.1822, 0.9651], ["Y", 0.8671, 0.1352, 0.7017], ["Y", 0.4284, 0.8111, 0.8797], ["O", 0.735, 0.3998, 0.7674], ["O", 0.236, 0.6448, 0.907], ["O", 0.869, 0.9393, 0.72], ["Y", 0.498, 0.2237, 0.7077], ["O", 0.6698, 0.3301, 0.6171], ["O", 0.7267, 0.9971, 0.6669], ["O", 0.0562, 0.1202, 0.6711], ["Y", 0.13, 0.0313, 0.9364], ["O", 0.5582, 0.0926, 0.7792], ["O", 0.5711, 0.4382, 0.9152], ["O", 0.1849, 0.6741, 0.6679], ["Y", 0.8559, 0.933, 0.6452], ["O", 0.0327, 0.004, 0.8564], ["O", 0.0032, 0.4864, 0.9648], ["O", 0.0663, 0.3535, 0.9162], ["O", 0.2969, 0.6758, 0.7281], ["Al", 0.9611, 0.7173, 0.7622], ["O", 0.7248, 0.4967, 0.8282], ["O", 0.7792, 0.3161, 0.8751], ["O", 0.6584, 0.0117, 0.8945], ["O", 0.2135, 0.4921, 0.7828], ["O", 0.0094, 0.3711, 0.6898], ["Y", 0.6895, 0.9897, 0.9388], ["Al", 0.0104, 0.3326, 0.9509], ["O", 0.314, 0.6686, 0.9652], ["Y", 0.7138, 0.4777, 0.8769], ["O", 0.4939, 0.533, 0.7943], ["Y", 0.8024, 0.9262, 0.8725], ["Y", 0.158, 0.6109, 0.8121], ["O", 0.5035, 0.026, 0.8535], ["O", 0.1652, 0.8533, 0.6141], ["O", 0.3236, 0.1656, 0.6146], ["Y", 0.4898, 0.6888, 0.646], ["Y", 0.4159, 0.6716, 0.7663], ["O", 0.5265, 0.0007, 0.9641], ["Y", 0.233, 0.4572, 0.7118], ["Al", 0.7284, 0.2311, 0.7699], ["O", 0.7931, 0.1015, 0.8429], ["Y", 0.267, 0.2603, 0.6471], ["O", 0.682, 0.2149, 0.6891], ["Y", 0.6541, 0.4817, 0.6482], ["Al", 0.8141, 0.4617, 0.8014], ["O", 0.1693, 0.3438, 0.9658], ["Y", 0.8097, 0.7037, 0.7047], ["Y", 0.0266, 0.7125, 0.6451], ["O", 0.6687, 0.8172, 0.9664], ["O", 0.7869, 0.6999, 0.7571], ["Y", 0.8566, 0.9383, 0.7674], ["O", 0.2225, 0.1035, 0.8025], ["O", 0.174, 0.7061, 0.8547], ["O", 0.5684, 0.7907, 0.8469], ["O", 0.4035, 0.2417, 0.7537], ["O", 0.4988, 0.5088, 0.6176], ["O", 0.8338, 0.6745, 0.6168], ["Y", 0.1092, 0.0377, 0.7122], ["O", 0.7826, 0.71, 0.8682], ["O", 0.8406, 0.1599, 0.6167], ["Y", 0.0953, 0.6915, 0.9354], ["O", 0.9768, 0.6241, 0.7924], ["O", 0.5301, 0.7244, 0.9131], ["O", 0.3084, 0.0072, 0.7171], ["O", 0.166, 0.8689, 0.9653], ["Y", 0.1916, 0.7739, 0.7075], ["Y", 0.0392, 0.8009, 0.8694], ["O", 0.6552, 0.3348, 0.9651], ["O", 0.8356, 0.3037, 0.8023], ["O", 0.9899, 0.008, 0.9678], ["O", 0.4979, 0.991, 0.6162], ["O", 0.9799, 0.6422, 0.7299], ["O", 0.8593, 0.9212, 0.9165], ["O", 0.0791, 0.9052, 0.7561], ["O", 0.9995, 0.5172, 0.6159], ["O", 0.85, 0.5439, 0.6725], ["O", 0.1456, 0.8847, 0.9085], ["Al", 0.5207, 0.3544, 0.9488], ["O", 0.3207, 0.6486, 0.6158], ["Y", 0.5814, 0.4743, 0.7574], ["Y", 0.321, 0.026, 0.7716], ["Y", 0.6626, 0.1394, 0.6434], ["O", 0.8138, 0.2101, 0.741], ["O", 0.4092, 0.5003, 0.7391], ["O", 0.9327, 0.5959, 0.8976], ["Y", 0.2401, 0.3042, 0.7756], ["Al", 0.6798, 0.1334, 0.8671], ["Al", 0.9342, 0.2419, 0.8223], ["O", 0.3494, 0.1968, 0.9619], ["O", 0.4577, 0.293, 0.6691], ["O", 0.0248, 0.8422, 0.6829]]}, "structure_after_r2scan": {"lattice_angstrom": [[9.228, 5.328, 0.0], [-9.228, 5.328, 0.0], [0.0, 0.0, 47.178]], "sites_fractional": [["Si", 0.9975, 0.5026, 0.5809], ["Si", 0.168, 0.8372, 0.5811], ["Si", 0.9995, 0.9989, 0.5726], ["Si", 0.1639, 0.3319, 0.5805], ["Si", 0.3267, 0.661, 0.5814], ["Si", 0.3332, 0.1629, 0.5808], ["Si", 0.4965, 0.4972, 0.5821], ["Si", 0.6607, 0.8279, 0.5814], ["Si", 0.4954, 0.9939, 0.5818], ["Si", 0.6645, 0.3288, 0.5823], ["Si", 0.8289, 0.6666, 0.5823], ["Si", 0.8361, 0.1697, 0.5822], ["C", 0.1646, 0.6677, 0.5676], ["C", 0.3335, 0.9991, 0.5671], ["C", 0.1662, 0.1664, 0.5668], ["C", 0.3314, 0.4967, 0.5676], ["C", 0.4961, 0.8286, 0.5679], ["C", 0.4995, 0.3324, 0.5684], ["C", 0.6636, 0.6642, 0.5681], ["C", 0.8305, 0.9985, 0.5685], ["C", 0.6659, 0.1635, 0.5685], ["C", 0.8294, 0.4996, 0.5685], ["C", 0.9968, 0.8305, 0.5672], ["C", 0.9991, 0.3349, 0.5677], ["Si", 0.1669, 0.6671, 0.5279], ["Si", 0.3342, 0.9997, 0.5276], ["Si", 0.1675, 0.1673, 0.5265], ["Si", 0.3332, 0.4997, 0.5278], ["Si", 0.4986, 0.8317, 0.528], ["Si", 0.5006, 0.3334, 0.5282], ["Si", 0.6654, 0.6653, 0.528], ["Si", 0.8319, 0.9997, 0.527], ["Si", 0.6665, 0.1666, 0.5283], ["Si", 0.8319, 0.4996, 0.5282], ["Si", 0.9993, 0.8318, 0.5267], ["Si", 0.9996, 0.3343, 0.5278], ["C", 0.1667, 0.5, 0.5143], ["C", 0.3333, 0.8333, 0.5143], ["C", 0.1667, 1.0, 0.5143], ["C", 0.3333, 0.3333, 0.5143], ["C", 0.5, 0.6667, 0.5143], ["C", 0.5, 0.1667, 0.5143], ["C", 0.6667, 0.5, 0.5143], ["C", 0.8333, 0.8333, 0.5143], ["C", 0.6667, 1.0, 0.5143], ["C", 0.8333, 0.3333, 0.5143], ["C", 0.0, 0.6667, 0.5143], ["C", 0.0, 0.1667, 0.5143], ["Si", 0.1667, 0.5, 0.4741], ["Si", 0.3333, 0.8333, 0.4741], ["Si", 0.1667, 1.0, 0.4741], ["Si", 0.3333, 0.3333, 0.4741], ["Si", 0.5, 0.6667, 0.4741], ["Si", 0.5, 0.1667, 0.4741], ["Si", 0.6667, 0.5, 0.4741], ["Si", 0.8333, 0.8333, 0.4741], ["Si", 0.6667, 1.0, 0.4741], ["Si", 0.8333, 0.3333, 0.4741], ["Si", 0.0, 0.6667, 0.4741], ["Si", 0.0, 0.1667, 0.4741], ["C", 0.1667, 0.6667, 0.4608], ["C", 0.3333, 0.0, 0.4608], ["C", 0.1667, 0.1667, 0.4608], ["C", 0.3333, 0.5, 0.4608], ["C", 0.5, 0.8333, 0.4608], ["C", 0.5, 0.3333, 0.4608], ["C", 0.6667, 0.6667, 0.4608], ["C", 0.8333, 0.0, 0.4608], ["C", 0.6667, 0.1667, 0.4608], ["C", 0.8333, 0.5, 0.4608], ["C", 0.0, 0.8333, 0.4608], ["C", 0.0, 0.3333, 0.4608], ["Si", 0.1667, 0.6667, 0.4208], ["Si", 0.3333, 0.0, 0.4208], ["Si", 0.1667, 0.1667, 0.4208], ["Si", 0.3333, 0.5, 0.4208], ["Si", 0.5, 0.8333, 0.4208], ["Si", 0.5, 0.3333, 0.4208], ["Si", 0.6667, 0.6667, 0.4208], ["Si", 0.8333, 0.0, 0.4208], ["Si", 0.6667, 0.1667, 0.4208], ["Si", 0.8333, 0.5, 0.4208], ["Si", 0.0, 0.8333, 0.4208], ["Si", 0.0, 0.3333, 0.4208], ["C", 1.0, 0.5, 0.4075], ["C", 0.1667, 0.8333, 0.4075], ["C", 0.0, 0.0, 0.4075], ["C", 0.1667, 0.3333, 0.4075], ["C", 0.3333, 0.6667, 0.4075], ["C", 0.3333, 0.1667, 0.4075], ["C", 0.5, 0.5, 0.4075], ["C", 0.6667, 0.8333, 0.4075], ["C", 0.5, 1.0, 0.4075], ["C", 0.6667, 0.3333, 0.4075], ["C", 0.8333, 0.6667, 0.4075], ["C", 0.8333, 0.1667, 0.4075], ["Si", 1.0, 0.5, 0.3674], ["Si", 0.1667, 0.8333, 0.3674], ["Si", 0.0, 0.0, 0.3674], ["Si", 0.1667, 0.3333, 0.3674], ["Si", 0.3333, 0.6667, 0.3674], ["Si", 0.3333, 0.1667, 0.3674], ["Si", 0.5, 0.5, 0.3674], ["Si", 0.6667, 0.8333, 0.3674], ["Si", 0.5, 1.0, 0.3674], ["Si", 0.6667, 0.3333, 0.3674], ["Si", 0.8333, 0.6667, 0.3674], ["Si", 0.8333, 0.1667, 0.3674], ["C", 0.1667, 0.6667, 0.354], ["C", 0.3333, 0.0, 0.354], ["C", 0.1667, 0.1667, 0.354], ["C", 0.3333, 0.5, 0.354], ["C", 0.5, 0.8333, 0.354], ["C", 0.5, 0.3333, 0.354], ["C", 0.6667, 0.6667, 0.354], ["C", 0.8333, 0.0, 0.354], ["C", 0.6667, 0.1667, 0.354], ["C", 0.8333, 0.5, 0.354], ["C", 0.0, 0.8333, 0.354], ["C", 0.0, 0.3333, 0.354], ["H", 0.1667, 0.6667, 0.3313], ["H", 0.3333, 0.0, 0.3313], ["H", 0.1667, 0.1667, 0.3313], ["H", 0.3333, 0.5, 0.3313], ["H", 0.5, 0.8333, 0.3313], ["H", 0.5, 0.3333, 0.3313], ["H", 0.6667, 0.6667, 0.3313], ["H", 0.8333, 0.0, 0.3313], ["H", 0.6667, 0.1667, 0.3313], ["H", 0.8333, 0.5, 0.3313], ["H", 0.0, 0.8333, 0.3313], ["H", 0.0, 0.3333, 0.3313], ["Si", 1.0, 0.4981, 0.0006], ["Si", 0.1677, 0.8406, 0.9999], ["Si", 0.9975, 0.0006, 0.0009], ["Si", 0.1711, 0.3348, 0.0012], ["Si", 0.331, 0.6691, 0.9994], ["Si", 0.3371, 0.1701, 0.9992], ["Si", 0.5019, 0.5025, 0.0006], ["Si", 0.6656, 0.8278, 0.0008], ["Si", 0.506, 0.9997, 0.9979], ["Si", 0.6681, 0.3337, 0.9997], ["Si", 0.8391, 0.6675, 0.9986], ["Si", 0.8345, 0.1671, 0.0013], ["C", 0.1649, 0.6695, 0.0126], ["C", 0.3388, 0.0037, 0.0119], ["C", 0.1696, 0.1673, 0.0132], ["C", 0.3356, 0.5033, 0.0132], ["C", 0.4997, 0.832, 0.013], ["C", 0.501, 0.3349, 0.0132], ["C", 0.6703, 0.6647, 0.0133], ["C", 0.8306, 0.9991, 0.0138], ["C", 0.6684, 0.1679, 0.013], ["C", 0.8349, 0.4997, 0.0129], ["C", 0.0003, 0.8351, 0.0136], ["C", 0.0027, 0.3333, 0.0139], ["Si", 0.1661, 0.6674, 0.053], ["Si", 0.3347, 0.0009, 0.0527], ["Si", 0.1676, 0.1666, 0.0533], ["Si", 0.3341, 0.5009, 0.0533], ["Si", 0.4997, 0.8331, 0.053], ["Si", 0.4999, 0.3333, 0.0533], ["Si", 0.6675, 0.666, 0.0533], ["Si", 0.8323, 0.9996, 0.0536], ["Si", 0.6666, 0.1665, 0.0531], ["Si", 0.8336, 0.5001, 0.0531], ["Si", 0.9996, 0.8331, 0.0533], ["Si", 0.0002, 0.3332, 0.0537], ["C", 0.1667, 0.5, 0.0666], ["C", 0.3333, 0.8333, 0.0666], ["C", 0.1667, 1.0, 0.0666], ["C", 0.3333, 0.3333, 0.0666], ["C", 0.5, 0.6667, 0.0666], ["C", 0.5, 0.1667, 0.0666], ["C", 0.6667, 0.5, 0.0666], ["C", 0.8333, 0.8333, 0.0666], ["C", 0.6667, 1.0, 0.0666], ["C", 0.8333, 0.3333, 0.0666], ["C", 0.0, 0.6667, 0.0666], ["C", 0.0, 0.1667, 0.0666], ["Si", 0.1667, 0.5, 0.1067], ["Si", 0.3333, 0.8333, 0.1067], ["Si", 0.1667, 1.0, 0.1067], ["Si", 0.3333, 0.3333, 0.1067], ["Si", 0.5, 0.6667, 0.1067], ["Si", 0.5, 0.1667, 0.1067], ["Si", 0.6667, 0.5, 0.1067], ["Si", 0.8333, 0.8333, 0.1067], ["Si", 0.6667, 1.0, 0.1067], ["Si", 0.8333, 0.3333, 0.1067], ["Si", 0.0, 0.6667, 0.1067], ["Si", 0.0, 0.1667, 0.1067], ["C", 0.1667, 0.6667, 0.1201], ["C", 0.3333, 0.0, 0.1201], ["C", 0.1667, 0.1667, 0.1201], ["C", 0.3333, 0.5, 0.1201], ["C", 0.5, 0.8333, 0.1201], ["C", 0.5, 0.3333, 0.1201], ["C", 0.6667, 0.6667, 0.1201], ["C", 0.8333, 0.0, 0.1201], ["C", 0.6667, 0.1667, 0.1201], ["C", 0.8333, 0.5, 0.1201], ["C", 0.0, 0.8333, 0.1201], ["C", 0.0, 0.3333, 0.1201], ["Si", 0.1667, 0.6667, 0.1601], ["Si", 0.3333, 0.0, 0.1601], ["Si", 0.1667, 0.1667, 0.1601], ["Si", 0.3333, 0.5, 0.1601], ["Si", 0.5, 0.8333, 0.1601], ["Si", 0.5, 0.3333, 0.1601], ["Si", 0.6667, 0.6667, 0.1601], ["Si", 0.8333, 0.0, 0.1601], ["Si", 0.6667, 0.1667, 0.1601], ["Si", 0.8333, 0.5, 0.1601], ["Si", 0.0, 0.8333, 0.1601], ["Si", 0.0, 0.3333, 0.1601], ["C", 1.0, 0.5, 0.1733], ["C", 0.1667, 0.8333, 0.1733], ["C", 0.0, 0.0, 0.1733], ["C", 0.1667, 0.3333, 0.1733], ["C", 0.3333, 0.6667, 0.1733], ["C", 0.3333, 0.1667, 0.1733], ["C", 0.5, 0.5, 0.1733], ["C", 0.6667, 0.8333, 0.1733], ["C", 0.5, 1.0, 0.1733], ["C", 0.6667, 0.3333, 0.1733], ["C", 0.8333, 0.6667, 0.1733], ["C", 0.8333, 0.1667, 0.1733], ["Si", 1.0, 0.5, 0.2135], ["Si", 0.1667, 0.8333, 0.2135], ["Si", 0.0, 0.0, 0.2135], ["Si", 0.1667, 0.3333, 0.2135], ["Si", 0.3333, 0.6667, 0.2135], ["Si", 0.3333, 0.1667, 0.2135], ["Si", 0.5, 0.5, 0.2135], ["Si", 0.6667, 0.8333, 0.2135], ["Si", 0.5, 1.0, 0.2135], ["Si", 0.6667, 0.3333, 0.2135], ["Si", 0.8333, 0.6667, 0.2135], ["Si", 0.8333, 0.1667, 0.2135], ["C", 0.1667, 0.6667, 0.2268], ["C", 0.3333, 0.0, 0.2268], ["C", 0.1667, 0.1667, 0.2268], ["C", 0.3333, 0.5, 0.2268], ["C", 0.5, 0.8333, 0.2268], ["C", 0.5, 0.3333, 0.2268], ["C", 0.6667, 0.6667, 0.2268], ["C", 0.8333, 0.0, 0.2268], ["C", 0.6667, 0.1667, 0.2268], ["C", 0.8333, 0.5, 0.2268], ["C", 0.0, 0.8333, 0.2268], ["C", 0.0, 0.3333, 0.2268], ["H", 0.1667, 0.6667, 0.2495], ["H", 0.3333, 0.0, 0.2495], ["H", 0.1667, 0.1667, 0.2495], ["H", 0.3333, 0.5, 0.2495], ["H", 0.5, 0.8333, 0.2495], ["H", 0.5, 0.3333, 0.2495], ["H", 0.6667, 0.6667, 0.2495], ["H", 0.8333, 0.0, 0.2495], ["H", 0.6667, 0.1667, 0.2495], ["H", 0.8333, 0.5, 0.2495], ["H", 0.0, 0.8333, 0.2495], ["H", 0.0, 0.3333, 0.2495], ["O", 0.0438, 0.3678, 0.8397], ["Y", 0.0205, 0.4489, 0.8807], ["Y", 0.7041, 0.6834, 0.933], ["O", 0.3003, 0.459, 0.6668], ["Y", 0.3243, 0.532, 0.9334], ["O", 0.8497, 0.6667, 0.964], ["O", 0.5001, 0.4956, 0.9648], ["Y", 0.6569, 0.6561, 0.8208], ["O", 0.6623, 0.8258, 0.616], ["O", 0.6237, 0.8129, 0.7851], ["O", 0.9812, 0.1187, 0.8002], ["O", 0.642, 0.4289, 0.7146], ["Al", 0.0339, 0.9997, 0.8185], ["Y", 0.0986, 0.4395, 0.6458], ["Y", 0.8329, 0.3905, 0.7087], ["O", 0.0969, 0.1983, 0.7318], ["O", 0.8856, 0.8293, 0.8076], ["Y", 0.5357, 0.9177, 0.8139], ["O", 0.3219, 0.7738, 0.7946], ["O", 0.158, 0.3197, 0.6149], ["O", 0.6695, 0.6736, 0.6677], ["O", 0.8495, 0.1767, 0.9656], ["Y", 0.8575, 0.1073, 0.7023], ["Y", 0.4263, 0.7929, 0.8813], ["O", 0.7035, 0.3638, 0.7697], ["O", 0.2273, 0.6307, 0.9066], ["O", 0.8526, 0.9071, 0.7198], ["Y", 0.4805, 0.1917, 0.7071], ["O", 0.6643, 0.3204, 0.6172], ["O", 0.7175, 0.9731, 0.6674], ["O", 0.0403, 0.0876, 0.6705], ["Y", 0.1397, 0.018, 0.9379], ["O", 0.5404, 0.0581, 0.7788], ["O", 0.5558, 0.4186, 0.9154], ["O", 0.167, 0.6456, 0.6686], ["Y", 0.8387, 0.8884, 0.6487], ["O", 0.0146, 0.9775, 0.8553], ["O", 0.0, 0.4793, 0.9652], ["O", 0.0564, 0.3426, 0.9168], ["O", 0.2833, 0.6457, 0.728], ["Al", 0.942, 0.6808, 0.7617], ["O", 0.7085, 0.4689, 0.8295], ["O", 0.765, 0.2927, 0.8751], ["O", 0.6468, 0.9917, 0.8947], ["O", 0.1934, 0.4565, 0.7832], ["O", 0.9936, 0.3401, 0.6884], ["Y", 0.6928, 0.9855, 0.9392], ["Al", 0.0068, 0.3251, 0.9517], ["O", 0.3126, 0.6634, 0.965], ["Y", 0.699, 0.4538, 0.8782], ["O", 0.4803, 0.5067, 0.7942], ["Y", 0.7886, 0.9026, 0.8726], ["Y", 0.1342, 0.5756, 0.8121], ["O", 0.489, 0.9986, 0.8536], ["O", 0.1544, 0.8468, 0.6146], ["O", 0.3215, 0.16, 0.6143], ["Y", 0.4759, 0.6672, 0.6453], ["Y", 0.3951, 0.6369, 0.7672], ["O", 0.5282, 0.9983, 0.964], ["Y", 0.2172, 0.4304, 0.7106], ["Al", 0.709, 0.2018, 0.7699], ["O", 0.7759, 0.0741, 0.8427], ["Y", 0.2487, 0.2353, 0.6471], ["O", 0.6634, 0.1916, 0.6868], ["Y", 0.6322, 0.4526, 0.6491], ["Al", 0.7919, 0.4285, 0.8025], ["O", 0.1679, 0.341, 0.9662], ["Y", 0.7939, 0.67, 0.7053], ["Y", 0.018, 0.6922, 0.6445], ["O", 0.6655, 0.8118, 0.9664], ["O", 0.7693, 0.6669, 0.7564], ["Y", 0.836, 0.901, 0.7673], ["O", 0.2017, 0.0709, 0.8011], ["O", 0.1311, 0.6644, 0.8537], ["O", 0.5545, 0.7635, 0.8472], ["O", 0.3813, 0.2063, 0.7525], ["O", 0.4973, 0.5016, 0.6174], ["O", 0.8338, 0.681, 0.6172], ["Y", 0.0945, 0.0064, 0.7118], ["O", 0.7679, 0.6858, 0.8686], ["O", 0.8471, 0.1696, 0.6166], ["Y", 0.0861, 0.6763, 0.9354], ["O", 0.9542, 0.5877, 0.7918], ["O", 0.5201, 0.7029, 0.9129], ["O", 0.2923, 0.9755, 0.7161], ["O", 0.1649, 0.8586, 0.9652], ["Y", 0.175, 0.7426, 0.7084], ["Y", 0.0193, 0.7755, 0.8698], ["O", 0.6547, 0.3334, 0.9654], ["O", 0.8194, 0.2732, 0.8018], ["O", 0.9934, 0.0079, 0.967], ["O", 0.4923, 0.9836, 0.6159], ["O", 0.9605, 0.6053, 0.7294], ["O", 0.8427, 0.9029, 0.9163], ["O", 0.0647, 0.8671, 0.7547], ["O", 0.9956, 0.51, 0.6155], ["O", 0.834, 0.52, 0.6715], ["O", 0.1324, 0.8654, 0.9082], ["Al", 0.5154, 0.3455, 0.9496], ["O", 0.3141, 0.6409, 0.6156], ["Y", 0.5589, 0.441, 0.7572], ["Y", 0.3043, 0.9945, 0.7713], ["Y", 0.6615, 0.121, 0.6426], ["O", 0.7912, 0.1897, 0.7393], ["O", 0.3788, 0.4578, 0.7402], ["O", 0.9169, 0.5734, 0.899], ["Y", 0.2158, 0.2694, 0.7738], ["Al", 0.6658, 0.1105, 0.8668], ["Al", 0.9177, 0.212, 0.8221], ["O", 0.3472, 0.1894, 0.9626], ["O", 0.435, 0.2712, 0.6706], ["O", 0.0034, 0.8138, 0.6825]]}, "definitions": "The barrier for holes is the channel's valence edge less the insulator's, and that for electrons is the insulator's conduction edge less the channel's. By our own rule, the glass's valence edge passes over one filled level for every 20 anions, which in oxides usually puts it 0.2 to 0.7 eV under the highest, and with nitrogen can put it further. Its conduction edge passes over up to as many empty levels that are spread over fewer than ten atoms.", "run_times": ["r²SCAN and HSE06 on the channel's crystal (8 atoms): 8 s on 16 vCPUs (Intel Xeon).", "melt, quench and vibrations of the glass with PET-MAD, 6 runs (100 atoms): 1,628 to 1,835 s each on 4 vCPUs (AMD EPYC, Intel Xeon).", "r²SCAN relaxation of the glass in the DFT code, 6 runs (100 atoms): 88 to 340 s each on 16 vCPUs (AMD EPYC, Intel Xeon).", "levels of the glass in the DFT code, once with HSE06 and twice with dielectric-dependent PBE0, 6 runs (100 atoms): 212 to 380 s each on 16 vCPUs (AMD EPYC, Intel Xeon).", "melt and quench of the insulator on the channel with PET-MAD, 10 runs (280 atoms): 792 to 1,312 s each on 16 vCPUs (AMD EPYC, Intel Xeon).", "r²SCAN relaxation of the stack in the DFT code, 10 runs (376 atoms): 216 to 580 s each on 16 vCPUs (AMD EPYC, Intel Xeon)."]}